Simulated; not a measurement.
{"formula": "Ni3RuPt12", "space_group": "P4/mmm", "property": "plasma frequency and Fermi velocity", "method": {"name": "r²SCAN", "program": "The DFT code and BoltzTraP2 26.3.1", "known_error": "In our tests on 28 metals, its plasma frequencies missed the measured ones by 13% in the median and were mostly too high, most of all in the magnets Fe and FeSn, at 1.7 and 2.6 times the measured."}, "notes": ["BoltzTraP2 interpolated the bands from 3900 irreducible k-points. The sums over the Fermi surface are at 300 K, without spin–orbit coupling. The plasma frequency is Drude's, unscreened. All electrons are taken to have one mean free path λ, which isn't calculated. Correlations that make electrons heavier are left out.", "These are the figures of the magnetic order that is given, and can change much with that order.", "The remaining notes are on the crystal's structure and ground state.", "The magnetic orders were compared without spin–orbit coupling, which is strong on Ru, and can change which is lowest.", "r²SCAN can give a metal moments that are too large, or that the real one lacks, and can choose the wrong order."], "values": {"plasma_frequency_eV": 4.76, "rms_fermi_velocity_1e5_m_per_s": 3.2, "resistivity_times_mean_free_path_1e-16_ohm_m2": 8.31, "lowest_plasma_frequency_eV": 4.15, "highest_plasma_frequency_eV": 5.04, "resistivity_times_mean_free_path_along_best_axis_1e-16_ohm_m2": 7.32, "resistivity_times_mean_free_path_along_worst_axis_1e-16_ohm_m2": 11.4, "spin_polarisation_of_current_percent": 18}, "structure": {"cell": {"a": 3.87, "c": 15.498}, "sites": [["Ni", "1a", 0, 0, 0], ["Ni", "2g", 0, 0, 0.2462], ["Ru", "1b", 0, 0, 0.5], ["Pt", "1c", 0.5, 0.5, 0], ["Pt", "1d", 0.5, 0.5, 0.5], ["Pt", "2h", 0.5, 0.5, 0.2475], ["Pt", "4i", 0, 0.5, 0.1233], ["Pt", "4i", 0, 0.5, 0.3718]], "relaxed_in": "r²SCAN", "starting_structure": "a calculated one from the Alexandria database"}, "ground_state": {"method": "r²SCAN", "program": "dft", "energy_above_hull_meV_per_atom": 28, "magnetic_order": "ferromagnetic"}, "notes_on_the_results": {"notes": ["The plasma frequency is 5.04 eV in the ab plane and 4.15 along c, with a root mean square of 4.76.", "The resistivity times λ is 7.32 × 10⁻¹⁶ Ω m² in the ab plane and 11.4 along c, with a harmonic mean of 8.31.", "The mean plasma frequency is 3.65 eV for the majority spin and 3.06 eV for the minority spin, which add in squares. In these sums the two spins have 0.42 and 0.81 states per eV and atom, with root-mean-square velocities of 4.18 and 2.53 × 10⁵ m/s. With one relaxation time, the current's spin polarisation is 18%, in favour of the majority spin."]}, "run_times": {"this_property": ["r²SCAN single point with band energies, 37 runs (16 atoms, 864 k-points, spin-polarised): from 31 s (bands at 98 k-points) to 3.3 min (bands at 260 k-points) on 16 vCPUs, summing to 63 min.", "BoltzTraP2, band interpolation and Boltzmann transport, 5 runs (16 atoms): from 6 s (35 bands, 44 irreducible k-points) to 34 s (36 bands, 1,467 irreducible k-points) on 4 vCPUs (Intel Xeon), summing to 77 s.", "BoltzTraP2, band interpolation and Boltzmann transport (16 atoms, 36 bands, 3,900 irreducible k-points): 1.9 min on 32 vCPUs (AMD EPYC).", "Together these used 18 vCPU-hours."]}}